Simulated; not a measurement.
{"formula": "BiTi4N2S", "space_group": "P-6m2", "property": "plasma frequency and Fermi velocity", "method": {"name": "r²SCAN", "program": "The DFT code and BoltzTraP2 26.3.1", "known_error": "In our tests on 28 metals, its plasma frequencies missed the measured ones by 13% in the median and were mostly too high, most of all in the magnets Fe and FeSn, at 1.7 and 2.6 times the measured."}, "notes": ["BoltzTraP2 interpolated the bands from 176 irreducible k-points. The sums over the Fermi surface are at 300 K, without spin–orbit coupling. The plasma frequency is Drude's, unscreened. All electrons are taken to have one mean free path λ, which isn't calculated. Correlations that make electrons heavier are left out."], "values": {"plasma_frequency_eV": 4.32, "rms_fermi_velocity_1e5_m_per_s": 4.69, "resistivity_times_mean_free_path_1e-16_ohm_m2": 12.8, "lowest_plasma_frequency_eV": 3.51, "highest_plasma_frequency_eV": 4.68, "resistivity_times_mean_free_path_along_best_axis_1e-16_ohm_m2": 10.6, "resistivity_times_mean_free_path_along_worst_axis_1e-16_ohm_m2": 21.9}, "structure": {"cell": {"a": 3.251, "c": 12.013}, "sites": [["Bi", "1a", 0, 0, 0], ["Ti", "2g", 0, 0, 0.3585], ["Ti", "2h", "1/3", "2/3", 0.1919], ["N", "2i", "2/3", "1/3", 0.2726], ["S", "1d", "1/3", "2/3", 0.5]], "relaxed_in": "r²SCAN", "starting_structure": "a calculated one from the Open Quantum Materials Database"}, "ground_state": {"method": "r²SCAN", "program": "dft", "energy_above_hull_meV_per_atom": 107, "magnetic_order": "none"}, "notes_on_the_results": {"notes": ["The plasma frequency is 4.68 eV in the ab plane and 3.51 along c, with a root mean square of 4.32. On their own k-mesh, these sums have 0.45 states per eV and atom at the Fermi level.", "The resistivity times λ is 10.6 × 10⁻¹⁶ Ω m² in the ab plane and 21.9 along c, with a harmonic mean of 12.8."]}, "run_times": {"this_property": ["r²SCAN single point with band energies, 2 runs (8 atoms, 576 k-points): 13 s (bands at 176 k-points) and 23 s (bands at 72 k-points) on 4 vCPUs.", "r²SCAN single point with band energies (8 atoms, 576 k-points, bands at 320 k-points): 14 s on 16 vCPUs (AMD EPYC).", "BoltzTraP2, band interpolation and Boltzmann transport, 2 runs (8 atoms, 5 bands): 4 s (72 irreducible k-points) and 5 s (176 irreducible k-points) on 4 vCPUs (AMD EPYC).", "Together these used 6.7 vCPU-minutes."]}}